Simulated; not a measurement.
{"formula": "Ni2TiAl", "space_group": "Fm-3m", "property": "relaxed structure and ground state", "method": {"name": "r²SCAN-L", "program": "VASP 6.6.1", "in_general": "The crystal is relaxed with density functional theory in VASP, a plane-wave PAW code, using r²SCAN-L, a meta-GGA functional that takes the density's Laplacian in place of the orbitals' kinetic energy, with spin. DFT starts from a learned potential's guess (PET-MAD or PET-OMat) where that lies near the starting structure, and from the starting structure too where the guess goes far. A few collinear magnetic orders are tried wherever a moment survives, and the relaxation keeps the starting symmetry unless such an order lowers it. All this is at 0 K, for perfectly ordered crystals, without zero-point energy, spin–orbit coupling, a Hubbard U or long-range dispersion forces. VASP gives the energies, forces and stresses, and our own optimiser moves the atoms and the cell, with the stress corrected for the finite cutoff. With moments it converges badly in VASP at these settings. In our tests on 16 small magnets a tenth of its runs failed, and only four crystals had a result after four or more hours on 16 CPUs. Four elements that it doesn't take here converged in it to energies that seem too low by over 0.1 eV per atom, and a compound could do the same.", "caveats": ["In our tests this functional took one or more elements, which it isn't run on, to energies that seem too low by over 0.1 eV per atom. A compound could do the same."]}, "structure": {"cell": {"a": 5.866}, "sites": [["Ni", "8c", 0.25, 0.25, 0.25], ["Ti", "4a", 0, 0, 0], ["Al", "4b", 0.5, 0.5, 0.5]], "relaxed_in": "r²SCAN-L", "starting_structure": "a calculated one from the Materials Project", "before_relaxation": {"space_group": "Fm-3m", "cell": {"a": 5.845}, "sites": [["Ni", "8c", 0.25, 0.25, 0.25], ["Ti", "4a", 0, 0, 0], ["Al", "4b", 0.5, 0.5, 0.5]]}}, "values": {"volume_Å3_per_atom": 12.62, "density_g_per_cm3": 6.32, "formation_energy_eV_per_atom": -0.615, "band_gap_eV": 0.0, "magnetic_order": "none"}, "notes_on_the_results": {"notes": ["Relaxed Ni₂TiAl: space group Fm-3m, 4 atoms in the primitive cell, 12.62 Å³ per atom, 6.32 g/cm³", "Neighbours: Ni has 4 Al at 2.54 Å, 4 Ti at 2.54 Å and 6 Ni at 2.93 Å. Ti has 8 Ni at 2.54 Å and 6 Al at 2.93 Å. Al has 8 Ni at 2.54 Å and 6 Ti at 2.93 Å.", "Formation energy: −0.615 eV per atom, from ferromagnetic fcc Ni (space group Fm-3m), hcp Ti (space group P6_3/mmc) and fcc Al (space group Fm-3m).", "Magnetism: no moments. No lower state came from starting with parallel or opposed spins.", "Band gap (r²SCAN-L): none, so it is a metal. The density of states at the Fermi level, averaged over about 0.1 eV, is 0.89 per eV per atom."]}, "run_times": {"this_calculation": ["VASP, r²SCAN-L single point, 15 runs (light settings): from 75 s (4 atoms, 8×8×8 k-mesh) to 48 min (8 atoms, 256 k-points, spin-polarised) on 4 vCPUs, summing to 1.9 h.", "The learned potential PET-OMat, finite-difference Hessian to precondition DFT's relaxation, 2 runs (4 atoms): 10 to 13 s each on 4 vCPUs.", "VASP, r²SCAN-L relaxation (4 atoms, 7×7×7 k-mesh, 3 steps): 4.0 min on 4 vCPUs (AMD EPYC).", "VASP, r²SCAN-L relaxation (4 atoms, 13×13×13 k-mesh, 3 steps): 2.6 min on 16 vCPUs (Intel Xeon).", "VASP, r²SCAN-L single point with band energies (4 atoms, 1,024 k-points, bands at 96 k-points): 3.1 min on 4 vCPUs (AMD EPYC).", "Together these used 8.7 vCPU-hours."]}}